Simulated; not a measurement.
{"formula": "IrPd2In3", "space_group": "Cmmm", "property": "orbital make-up of the electronic states", "method": {"name": "r²SCAN, with Löwdin's projections of the states", "program": "our DFT code", "known_error": "In our tests on 61 crystals, our DFT code and VASP agreed within 0.05 eV on a centre and 1 point on a share nine times in ten, but another choice of orbitals often changes a share by 10 to 60% of itself, and typically moves a centre by 0.1 eV, or by 0.3 for an early metal's d and 0.7 for a metal's p."}, "notes": ["Our DFT code projects the states on free atoms' orbitals, made orthogonal by Löwdin's method, and our own script averages over energy, so counts and shares are approximate.", "A shell's centre is the mean energy of the middle 80% of its filled states, over all its element's atoms, and its marks are the means around their 10% and 90% points. Its count includes its share of the bonds, so a formally empty shell has one too.", "Energies are from the Fermi level, and states are counted down to −12 eV, or −17 for In 5s and In 5p. A shell may have gaps between its marks, so its centre is a mean and needn't be a level. Weight in a distant band can pull a mark far out, and the centre too.", "Densities of states are of both spins, and are converged to about 5%, except beside narrow peaks and in dips. Those at the Fermi level are averaged over about 0.1 eV, so beside a steep edge they take in its tail.", "The rest of the states lies in shells that aren't named, such as most elements' outer s, or in no orbital, as between the atoms. Most metals' empty p shells aren't projected on, so their neighbours' counts and shares take in part of that weight.", "These states are calculated without spin–orbit coupling, which would split In 5p and Ir 5d."], "structure": {"cell": {"a": 4.544, "b": 13.665, "c": 6.66}, "sites": [["Ir", "4i", 0, 0.3336, 0], ["Pd", "2a", 0, 0, 0], ["Pd", "2d", 0, 0, 0.5], ["Pd", "4j", 0, 0.3364, 0.5], ["In", "4l", 0, 0.5, 0.2457], ["In", "8n", 0, 0.1679, 0.2477]], "relaxed_in": "r²SCAN", "starting_structure": "a calculated one from the Alexandria database"}, "values": {"filled_shells": {"Ir 5d": {"electrons_per_atom": 8.2, "centre_eV": -2.6, "lower_mark_eV": -4.8, "upper_mark_eV": -1.0}, "Pd 4d": {"electrons_per_atom": 9.4, "centre_eV": -3.42, "lower_mark_eV": -5.0, "upper_mark_eV": -2.0}, "In 5s": {"electrons_per_atom": 1.0, "centre_eV": -7.03, "lower_mark_eV": -9.4, "upper_mark_eV": -3.4}, "In 5p": {"electrons_per_atom": 2.1, "centre_eV": -4.24, "lower_mark_eV": -8.0, "upper_mark_eV": -0.9}}, "states_at_the_fermi_level_per_eV_per_atom": 0.44, "mean_states_per_eV_per_atom_in_ranges_from_the_fermi_level": {"−1.5 to 0 eV": 0.38, "−0.3 to 0 eV": 0.48, "0 to 0.3 eV": 0.4, "0 to 1.5 eV": 0.31}, "shares_at_the_fermi_level_percent": {"Ir 5d": 33, "In 5p": 32, "Pd 4d": 19, "In 5s": 7, "the rest": 9}, "states_at_the_fermi_level_per_eV_per_atom_of_its_element": {"Ir 5d": 0.87, "Pd 4d": 0.25, "In 5s": 0.059, "In 5p": 0.28}}, "ground_state": {"method": "r²SCAN", "program": "our DFT code", "energy_above_hull_meV_per_atom": 58, "magnetic_order": "none"}, "notes_on_the_results": {"notes": ["Within 1.5 eV of the Fermi level the density of states, per eV and atom and averaged over about 0.1 eV, is highest (0.51) at −0.20 eV. Within 1.5 eV of the Fermi level it is lowest (0.21) at the upper end of that range."]}, "run_times": {"this_property": ["Our DFT code, r²SCAN single point with density of states (12 atoms, 384 k-points, 2,250-point k-mesh for the density of states): 48 s on 16 vCPUs (AMD EPYC)."]}}